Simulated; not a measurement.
{"formula": "CaRh4B", "space_group": "P6/mmm", "property": "relaxed structure and formation energy", "method": {"name": "r²SCAN", "program": "dft", "known_error": "On alloys and other crystals with few anions or none in our tests, it missed measured formation enthalpies by 0.05 eV per atom and volumes by 1.5% on average. Its competing phases and elements may have used any of our builds. Put on one zero, their energies agreed within 0.13 meV per atom in nine of ten, but about one magnetic run in fifty ended in another state."}, "notes": ["A learned potential took the relaxation's first steps, and DFT finished it. No distortion of lower symmetry was looked for, except any that an order of spins or orbitals brings, so the crystal may be unstable against one.", "The hull is built from a list of measured and predicted phases of these elements, in the same method. Most of those were relaxed by a learned potential and then loosely by DFT, which in a few left the potential's cell as it was.", "In our tests the cohesive energies of 22 transition metals missed by 0.4 eV per atom on average, and a compound carries its elements' errors in proportion.", "The states at the Fermi level are averaged over about 0.1 eV.", "A label such as Ca1 counts that element's sites, in the structure's order.", "The formation energy is relative to fcc Ca, fcc Rh and α-rhombohedral B.", "Our list of phases has no other structure of this formula, so none was compared."], "structure": {"cell": {"a": 5.392, "c": 7.204}, "sites": [["Ca", "1a", 0, 0, 0], ["Ca", "1b", 0, 0, 0.5], ["Rh", "2c", "1/3", "2/3", 0], ["Rh", "6i", 0.5, 0, 0.299], ["B", "2d", "1/3", "2/3", 0.5]], "relaxed_in": "r²SCAN", "before_relaxation": {"source": "a calculated one from the Alexandria database", "space_group": "P6/mmm", "cell": {"a": 5.428, "c": 7.312}, "sites": [["Ca", "1a", 0, 0, 0], ["Ca", "1b", 0, 0, 0.5], ["Rh", "2c", "1/3", "2/3", 0], ["Rh", "6i", 0.5, 0, 0.2993], ["B", "2d", "1/3", "2/3", 0.5]]}}, "values": {"formation_energy_eV_per_atom": -0.378, "energy_above_hull_meV_per_atom": 78, "cohesive_energy_eV_per_atom": 5.38, "band_gap_eV": 0.0, "states_at_fermi_level_per_eV_per_atom": 0.92, "unenhanced_sommerfeld_coefficient_mJ_per_K2_per_mol_of_atoms": 2.16, "density_g_per_cm3": 8.47, "volume_Å3_per_atom": 15.12, "magnetic_order": "none", "list_of_orders": [{"order": "parallel spins (0.3 μB on Rh)", "energy_meV_per_magnetic_atom": -4.5}, {"order": "no moments", "energy_meV_per_magnetic_atom": 0}], "dimensions_of_bonding": 3, "is_polar": false, "nearest_neighbours_Å": {"Rh–B": 2.13, "Rh–Rh": 2.66, "Ca–Rh": 3.06}, "neighbours": {"Ca1": "18 Rh (6 at 3.11 and 12 at 3.45 Å) and 2 Ca at 3.60 Å", "Ca2": "12 Rh at 3.06 Å, 6 B at 3.11 Å and 2 Ca at 3.60 Å", "Rh1": "9 Rh (6 at 2.66 and 3 at 3.11 Å) and 3 Ca at 3.11 Å", "Rh2": "2 B at 2.13 Å (94° apart), 7 Rh (2 at 2.66, 4 at 2.70 and 1 at 2.90 Å) and 4 Ca (2 at 3.06 and 2 at 3.45 Å)", "B": "6 Rh at 2.13 Å and 3 Ca at 3.11 Å"}, "lowest_mixture_of_other_formulas": [{"formula": "CaRh3B2", "space_group": "P6/mmm", "share_of_atoms": 0.5, "formation_energy_eV_per_atom": -0.687, "structure_is_from": "the Materials Project"}, {"formula": "CaRh2", "space_group": "P6_3/mmc", "share_of_atoms": 0.25, "formation_energy_eV_per_atom": -0.448, "structure_is_by_analogy": true}, {"formula": "Rh", "share_of_atoms": 0.25}], "energy_above_that_mixture_meV_per_atom": 78}, "notes_on_the_results": {"notes": ["This is the lowest state found from nine collinear starts. The list's distances and energies, per magnetic atom, are from rougher runs with fewer k-points, on the structure relaxed from parallel spins. With the two compared states relaxed and with the full k-points, the lowest of them loses its moments. The atoms that count as magnetic here are 1/4 of the Rh."]}, "run_times": {"relaxation_and_ground_state": ["The learned potential PET-MAD, first guess at the structure, which DFT may not use (12 atoms): 12 s on 4 vCPUs (AMD EPYC).", "r²SCAN single point, 10 runs (12 atoms): from 5 s (245 k-points, light settings) to 20 s (100 k-points, spin-polarised) on 4 vCPUs (AMD EPYC), summing to 2.0 min.", "r²SCAN single point, 7 runs (spin-polarised): from 9 s (24 atoms, 147 k-points, light settings) to 27 s (24 atoms, 144 k-points, light settings) on 16 vCPUs (AMD EPYC), summing to 1.8 min.", "r²SCAN relaxation, 2 runs (12 atoms): 9 s (294 k-points, 5 steps) and 11 s (567 k-points, 6 steps) on 16 vCPUs (AMD EPYC).", "r²SCAN single point, 2 runs (12 atoms, 245 k-points, spin-polarised, light settings): 52 to 63 s each on 4 vCPUs (AMD EPYC).", "r²SCAN single point, 2 runs (spin-polarised, light settings): 22 s (24 atoms, 147 k-points) and 54 s (12 atoms, 245 k-points) on 16 vCPUs (AMD EPYC).", "r²SCAN single point with band energies (12 atoms, 384 k-points, bands at 109 k-points): 32 s on 16 vCPUs (Intel Xeon).", "Together these used 80 vCPU-minutes."]}}